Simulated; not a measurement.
{"formula": "BaSb2B2O7", "space_group": "R32", "property": "point defect", "of": {"defect": "Ba vacancy"}, "method": {"name": "r²SCAN supercell at one k-point, searched from several starting structures in PBEsol, corrected for its size, and set against HSE06's band edges", "program": "VASP 6.6.1, with our DFT code for the band edges and the permittivity, and pydefect 0.10.1 for the correction"}, "notes": ["Charges from +2 to −2 were calculated, in a supercell of 72 atoms whose images lie 10.2 Å apart. There, at one mean-value k-point, away from Γ, VASP relaxed 29 defect structures with PBEsol, and then, with r²SCAN, the best at each charge that the defect held. A relaxation stops, often at its first step in the second functional, once it is predicted to gain under 4 meV more in the first or 8 meV in the second, and that gain is counted. One that runs out of steps may have up to 50 meV left. The size correction (after Kumagai and Oba) uses a static permittivity of 12.1 to 14.1 by axis.", "Only the nearest neighbours are listed, so longer bonds may be left out.", "The remaining notes are on the crystal's structure and ground state.", "The gap in r²SCAN is typically 20 to 30% too narrow, by our tests."], "caution": "Some of these results are doubtful; see the notes after them.", "values": {"stable_charges": null, "transition_levels": null, "formation_energy_with_fermi_level_at_valence_band_top_eV": null, "formation_energy_with_fermi_level_in_mid_gap_eV": null}, "structure": {"cell": {"a": 5.102, "c": 22.035}, "sites": [["Ba", "3a", 0, 0, 0], ["Sb", "6c", 0, 0, 0.209], ["B", "6c", 0, 0, 0.4337], ["O", "3b", 0, 0, 0.5], ["O", "18f", 0.0282, 0.5672, 0.0749]], "relaxed_in": "r²SCAN", "starting_structure": "a calculated one, made by putting other elements into a structure from the Materials Project or the Crystallography Open Database and relaxing it with the learned potential PET-OMat"}, "ground_state": {"method": "r²SCAN", "program": "our DFT code", "energy_above_hull_meV_per_atom": 8, "magnetic_order": "none"}, "notes_on_the_results": {"notes": ["The band edges are HSE06's, by our DFT code, 3.6 eV apart. Aligned by the mean electrostatic potential, HSE06's valence-band top lies 0.48 eV below r²SCAN's, and its conduction-band bottom 0.18 eV above r²SCAN's, whose gap is 2.93 eV with the supercell's settings. These values leave out spin–orbit coupling, which hardly changes the ground state's gap. Unless it is said below, a deep level stays put while those edges move, so its depth changes by that edge's shift.", "The defect's levels aren't settled, since at a charge of +2 the whole cell rearranged. Started from the same rearrangement, the perfect supercell gains nothing that matters in PBEsol, so the rearrangement is the defect's own, and reaches too far for this cell.", "The study goes on without counting those runs of the defect, so none of the numbers below is settled. As the Fermi level rises through the gap, the defect's charge goes from +2 to −1, then −2. (+2/−1) isn't settled: at a charge of +1, its electron might trap itself in so polar a crystal, and no distortion that would trap it was calculated. Whatever that state's energy, the charges +2 and 0 cross 0.46 eV above the valence-band top and 3.13 eV below the conduction-band bottom. (−1/−2) lies 0.82 eV above the valence-band top and 2.77 eV below the conduction-band bottom: its hole traps itself on a pair of O that were 2.45 Å apart. That comes from the closed shell's own orbital, counted from the band edge, which avoids the self-interaction that spreads such a carrier. This level moves with that edge, so HSE06's shift is no part of its depth.", "At a charge of −2, its 12 nearest O (at first 2.82 to 3.27 Å away) move about 0.1 Å outwards. At a charge of +2, one O atom nearby moves 3.4 Å, into the empty site, and then has 2 O at 1.43 Å. At a charge of −1 the defect has the trapped hole. It is shared by two O, which close from 2.45 to 2.23 Å and hold 49% and 35% of its orbital.", "Formation energy, not settled: 4.05 eV with the Fermi level in mid-gap (5.80 eV at the valence-band top and 0.46 eV at the conduction-band bottom), under the conditions of growth that favour the defect most, with a chemical potential, counted from the element at 0 K, of −4.68 eV for Ba, in equilibrium with solid Sb₂O₃ from the Materials Project, solid BaB₄O₇ from the Materials Project, solid BaSbO(BO₃) (structure by analogy) and solid BaSb₂O₆ from the Materials Project. Under the conditions that favour it least, it costs 0.02 eV more. These energies put the crystal 8 meV per atom above its competing phases of other formulas, which is within the functional's error, so it is taken as level with them, which narrows the chemical potentials' range or fixes them.", "At a charge of −1 the defect can capture an electron from the conduction-band bottom, which frees 2.77 eV. Its luminescence isn't settled, since its levels aren't, so these numbers are only for information. The atoms then move, by 2.9 amu^½ Å in mass-weighted distance, and give 1.09 eV to phonons, so the emission peaks at 1.68 eV. Of that relaxation, 0.26 eV is the correction for the cell's size, mostly for the ions' polarisation beyond it. The motion and its forces are only those within the cell. By the forces that set off that motion, the phonons' mean energy is 84 meV, and so the Huang–Rhys factor is 13. That makes the band 0.71 eV wide at half its height in the cold, and 0.74 eV at 300 K. The two states' parabolas cross 0.64 eV up, which is the classical barrier to capture without light. Any error in HSE06's gap passes into these energies.", "At a charge of +2 at least one starting structure didn't settle, or rearranged the whole cell, and is left out. At a charge of 0 or above, the vacancy's holes can bond the anions around it in many ways. So further starting structures brought those anions together, or moved one towards the empty site. The most promising new structures, if any, were also relaxed in r²SCAN, and count where it finds them clearly lower. A still lower one isn't ruled out.", "These further numbers aren't settled. Another state at a charge of +2 isn't counted, since the whole cell rearranged. A state at a charge of +1 isn't counted, since this method can't put a further, loosely held hole on the same footing as the trapped first one. If they are counted, then by r²SCAN's own states, at +2, +1, 0, −1 and −2, without the trapped one, (+2/−2) lies 0.61 eV above the valence-band top, and the metastable (+2/+1) lies 1.02 eV above the valence-band top."], "on_the_method": {"known_error": "This sort of defect wasn't checked systematically, but donors' levels deeper than 0.1 eV were 0.4 eV from measured ones on average, and anion vacancies' 0.6 eV; formation energies were 0.5 eV off for Schottky and Frenkel pairs, nearly all in halides, and a like calculation of neutral oxygen vacancies was 0.8 eV off."}}, "run_times": {"this_property": ["Our DFT code, r²SCAN single point (12 atoms, 64 k-points): 6 s on 4 vCPUs (AMD EPYC).", "Our DFT code, HSE06 single point with band energies (12 atoms, 64 k-points, bands at 4 k-points): 79 s on 16 vCPUs (Intel Xeon).", "Our DFT code, r²SCAN single point with band energies (12 atoms, 108 k-points, bands at 4 k-points): 10 s on 4 vCPUs (Intel Xeon).", "Our DFT code, r²SCAN DFPT Γ-point phonons, permittivity and Born charges with their ground state (12 atoms, 64 k-points, further k-points of its own for the field's response): 96 s on 4 vCPUs (Intel Xeon Platinum 8175M).", "Our DFT code, r²SCAN DFPT Γ-point phonons with their ground state (12 atoms, 196 k-points): 26 s on 16 vCPUs (Intel Xeon).", "pydefect, finite-size charge corrections, 40 runs: 1 to 5 s each on 4 vCPUs, summing to 1.7 min.", "Its runs, timed or not, include those on the perfect crystal, and any on an element, but not those behind its hull of competing phases."]}}